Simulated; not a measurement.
{"title": "A matched pair for the selective deposition of Mo: MoCl₅, with no inhibitor, on O-covered Ru and on SiO₂", "precursor": "MoCl₅ [molybdenum pentachloride]", "co-reactant": "H₂ [hydrogen]", "series": ["Selective deposition: MoCl₅ [molybdenum pentachloride], with no inhibitor, on two surfaces. The first is each member in turn, and the second is amorphous SiO₂ with 4.1 OH per nm²", "Selective deposition: each precursor, with no inhibitor, on two surfaces. The first is Ru(0001), with a quarter layer of O in hcp hollows (2×2), and the second is amorphous SiO₂ with 4.1 OH per nm²"], "method": "Plane-wave PAW DFT, on periodic slabs. Learned potentials quenched any glass and proposed the poses and paths, and r²SCAN+rVV10 refined the lowest, so it gives the structures, bond lengths and charges. The other functionals' energies are single points on those structures, with hybrids only where the slab has a gap. A lower pose or path may exist, and only a few sorts of first reaction were searched.", "known_errors": "Such calculations failed our test of whether they predict a measured selectivity. A kinetic rule, which we fixed beforehand, turned their energies into a call of growth on one surface, on the other, or with no selectivity. It was right for 22 of 50 published cases (44%), where always saying “no selectivity” is right for 25. Of the 25 selective cases it got 6 and had 3 backwards, and it called 9 of the other 25 selective. Where all the functionals agreed it was right for 19 of 38. On 24 further cases it got 11, as does that same guess. This tests the slabs, the energies and that rule together, and says nothing of any one energy's accuracy. The simpler comparisons of rates that are given here weren't tested themselves, and neither they nor the methods' agreement should be read as a forecast of whether or where a film grows. Each surface is one small, ideal patch, which is taken to stay as it is. A rate is that of the most reactive site that was found, however scarce, so a face with few such sites can seem as reactive as one with many. Steps, grain boundaries, dirt, later reactions, the precursor's decomposition in the gas and the growth of nuclei are left out, so a ratio of first steps' rates isn't a film's selectivity. This method's transition states missed our check against measurements: r²SCAN+rVV10 put 18 of 19, mostly of small molecules on silicon and metals, lower against the gas than experiments do, and was off by 0.38 eV on average (76% of their mean size, or 3.7 decades in a rate at 250 °C), and rev-vdW-DF2 by 0.30 eV (59%). A second check judged r²SCAN+rVV10's mean errors by pass marks that we fixed beforehand. Its measurements are mostly of small molecules, and its desorptions mostly of weakly bound ones, near 200 K. The 55 free-energy barriers to desorption from metals were 22% off, mostly too high, which passes, but is no better than guessing one value for all (rev-vdW-DF2 was 30% off, mostly too low, and misses). Without Au and Ag r²SCAN+rVV10's error is 32%, which would miss. The 31 on bare oxides and graphite were 18% off, which passes (rev-vdW-DF2 was 29% off, and misses). The 20 prefactors of desorption were 1.5 decades off, mostly too high, which only just passes, but is no better than guessing one value for all. The 16 free-energy barriers to a first reaction on metals were 26% off, mostly too low, which misses (rev-vdW-DF2 was 26% off, mostly too low, and misses). The 14 free-energy barriers to a layer's decomposition on metals were 51% off, mostly too high, which misses, and is no better than guessing one value for all (rev-vdW-DF2 was 50% off, and misses). The worst was four times too high, in a perfect layer that left its fragments no free site, and 3 more layers gave no value. The 10 chances that a precursor reacts at a collision were 4.2 decades off, too high in 8, which misses, and is no better than guessing one value for all (rev-vdW-DF2 was 4.0 decades off, too high in 8, and misses). About half of those references are our estimates from the dose that saturates a face, whereas the calculation is for its best site. The 12 chances that H₂ or CH₄ reacts at a collision with a metal were 1.6 decades off, too high in 12, which passes (rev-vdW-DF2 was 1.0 decades off, too high in 10, and passes). The 43 full layers' densities were 27% off, which misses. On metals the outcome was right for 42 of 43 molecules that react on heating, and 18 of 27 that leave whole, which misses. Another 5 of its slowest cases hadn't ended. No rate was checked for a precursor of Mo, Ru or Hf, on a native oxide, or for any precursor on a layer. The SiO₂ slab isn't in its lowest form. The values here count from the slab as it was prepared, unless they say otherwise.", "definitions": "Energies are electronic ones, in eV, with no zero-point term. A binding energy, a top and a reaction energy count from the surface and the molecule apart, and are negative where they lie lower. A reaction's top is its highest saddle, or what stands in for one, and its products may lie higher still. Its barrier is that top above the whole molecule's bound state, as it's given. No barrier was searched between that state and the gas or a path's start, so the desorption barrier is taken as the binding's size. A reaction's values are those of the site where its path was followed, and its product may lie lower at another. A table of the fastest reaction's rates takes each method's own fastest at each temperature. A star marks what is bound to the surface, and ·H a molecule or ligand that has taken up a hydrogen.", "rates": {"about": "Rates are by transition-state theory, from each named method's energies on r²SCAN+rVV10's structures, with a value for each temperature. The spread is the range of the methods' logarithms. rev-vdW-DF2 and optB88-vdW are close kin, so their agreement shows little. Gases are ideal, with their translation, rigid rotation, symmetry number and spin. Calculated vibrations are r²SCAN+rVV10's harmonic ones, of the whole molecule and of the surface's light atoms that it engages. A small imaginary one counts as real, and any under 50 cm⁻¹ is raised to that. Estimated vibrations come from a rule of ours, which turns a gas's rigid motions into soft vibrations and is fitted to calculated ones, so their prefactors are only typical ones. On 919 calculated states, most of them outside that fit, it misses the free energy's thermal part by 12% on average (about 13-fold in a rate at 280 °C), and by far more with bulky ligands, so it's shifted to match a like calculated state where there is one. Where H₂ meets a precursor's fragment, the estimate for a top or an added product is instead the median of the like calculated ones, which misses those by 7% on average. Every site is taken to cover 0.2 nm², to match the calculated one, to ignore its neighbours and to trap each molecule that strikes it while it's empty. Desorption follows from that by detailed balance. “At once” marks a constant over kT/h, about 10¹³ s⁻¹, where this theory fails and no spread is given. A reaction's rate is how fast an unreacted site is converted for good, if that were its only reaction. A product can fall back until its by-product leaves, or until a further step uses it up, which is assumed to take a second. Only the time that a site spends unreacted is counted, so a rate can exceed that step's. An H atom that splits off an arriving molecule on a metal is assumed not to return. The rate includes the wait for a molecule, so it can't exceed the collisions, and methods that all reach that limit may still differ on the barrier. Tunnelling, other conformers and a weakly bound molecule's free gliding are left out, so the spread isn't the whole error. These are single steps on an ideal face, and not rates of growth.", "celsius": [250, 400, 550], "pressures_Pa": {"precursor": 10, "co-reactant": 100}}, "surfaces": {"O-covered Ru": {"is": "Ru(0001), with a quarter layer of O in hcp hollows (2×2)", "work_function_eV": {"r²SCAN+rVV10": 5.29}}, "SiO₂": {"is": "amorphous SiO₂ with 4.1 OH per nm²", "note": "This is one patch of 1.5 nm² of one glass, whose sites differ from each other and from other patches'. It has strained small rings, and hollows about 5 Å deep.", "slab's_band_edges_from_the_vacuum_eV": {"r²SCAN+rVV10": {"highest_filled": -8.15, "lowest_empty": -1.93}, "HSE06-D3(BJ)": {"highest_filled": -9.09, "lowest_empty": -1.75}}}}, "precursor_on_the_clean_surfaces": {"O-covered Ru": {"cell": "1.01 nm², 68 atoms before the gas, 3×3 k-points and 540 eV", "whole_molecule": {"held_by": "1 bond between its Mo and the face's O, 1 bond between its Mo and the face's Ru and 4 bonds between its Cl and the face's Ru", "shortest_distances_Å": {"its Mo to the face's O": 2.06, "its Mo to the face's Ru": 2.78, "its Cl to the face's Ru": 2.43}, "its_most_stretched_bond": "Mo–Cl, by 14%", "bader_charge_of_the_bound_molecule_e": -0.64, "binding_energy_eV": {"r²SCAN+rVV10": -4.25, "rev-vdW-DF2": -3.58, "optB88-vdW": -3.58, "spread": "0.67 eV (16%)"}, "vibrations": "calculated", "desorption": {"log10_prefactor_per_second_at_400_C": 18.2, "log10_rate_constant_per_second": {"r²SCAN+rVV10": [-21.4, -12.6, -7.0], "rev-vdW-DF2": [-14.9, -7.5, -2.9], "optB88-vdW": [-14.9, -7.5, -2.8], "spread": [6.5, 5.1, 4.2]}}}, "fastest_reaction_by_r²SCAN+rVV10_at_400_C": {"equation": "MoCl₅ → MoCl₄* + Cl*", "doubts": ["Some of these results are doubtful; see the notes after them."], "sort": "scission of its Mo–Cl bond", "lengths_at_its_top_Å": {"Mo–Cl, parting": 2.97}, "bader_charge_of_the_gas's_atoms_at_its_end_e": -0.72, "barrier_eV": {"r²SCAN+rVV10": 0.04, "rev-vdW-DF2": 0.09, "optB88-vdW": 0.09, "spread": "0.05 eV"}, "top_eV": {"r²SCAN+rVV10": -4.21, "rev-vdW-DF2": -3.49, "optB88-vdW": -3.49, "spread": "0.72 eV (17%)"}, "reaction_energy_eV": {"r²SCAN+rVV10": -4.85, "rev-vdW-DF2": -4.0, "optB88-vdW": -3.94, "spread": "0.91 eV (19%)"}, "vibrations": "calculated", "log10_prefactor_per_second_at_400_C": 12.7, "notes_on_the_results": {"doubts": ["Its reaction energy is that of a lower form of the product, to which no way was calculated."]}}, "log10_rate_of_the_fastest_reaction_per_site_per_second": {"r²SCAN+rVV10": [4.1, 4.0, 3.6], "rev-vdW-DF2": [3.9, 3.2, 2.7], "optB88-vdW": [3.6, 2.9, 2.4], "spread": [0.5, 1.1, 1.2]}}, "SiO₂": {"cell": "1.45 nm², 101 atoms before the gas, 1×1 k-points and 540 eV", "whole_molecule": {"held_by": "1 bond between its Mo and the face's O and 1 hydrogen bond between its Cl and the face's H", "shortest_distances_Å": {"its Mo to the face's O": 2.28, "its Cl to the face's H": 2.11}, "bader_charge_of_the_bound_molecule_e": -0.04, "binding_energy_eV": {"r²SCAN+rVV10": -1.08, "rev-vdW-DF2": -0.9, "optB88-vdW": -1.18, "HSE06-D3(BJ)": -1.15, "spread": "0.28 eV (26%)"}, "vibrations": "calculated", "desorption": {"log10_prefactor_per_second_at_400_C": 17.6, "log10_rate_constant_per_second": {"r²SCAN+rVV10": [8.3, 10.4, 11.7], "rev-vdW-DF2": [10.0, 11.7, 12.8], "optB88-vdW": [7.4, 9.7, 11.1], "HSE06-D3(BJ)": [7.6, 9.9, 11.3], "spread": [2.6, 2.0, 1.7]}}}, "fastest_reaction_by_r²SCAN+rVV10_at_400_C": {"equation": "O–H* + MoCl₅ → O–MoCl₄* + HCl", "doubts": ["Some of these results are doubtful; see the notes after them."], "sort": "exchange of its Cl with the face's O–H", "lengths_at_its_top_Å": {"O–H, parting": 1.83, "H–Cl, forming": 1.31, "Mo–O, forming": 1.96}, "barrier_eV": {"r²SCAN+rVV10": 0.66, "rev-vdW-DF2": 0.6, "optB88-vdW": 0.56, "HSE06-D3(BJ)": 0.64, "spread": "0.10 eV (15%)"}, "reaction_energy_with_the_by_product_in_the_gas_eV": {"r²SCAN+rVV10": -0.2, "rev-vdW-DF2": -0.15, "optB88-vdW": -0.4, "HSE06-D3(BJ)": -0.35, "spread": "0.25 eV (125%)"}, "the_same_with_the_product_settled_to_a_lower_form_which_the_rates_do_not_use_eV": {"r²SCAN+rVV10": -0.67, "rev-vdW-DF2": -0.5, "optB88-vdW": -0.65, "HSE06-D3(BJ)": -0.72, "spread": "0.22 eV (33%)"}, "desorption_barrier_of_the_by_product_eV": {"r²SCAN+rVV10": 0.34, "rev-vdW-DF2": 0.31, "optB88-vdW": 0.4, "HSE06-D3(BJ)": 0.37, "spread": "0.09 eV (26%)"}, "vibrations": "calculated", "log10_prefactor_per_second_at_400_C": 13.3, "notes_on_the_results": {"doubts": ["Another proposed path, which might be lower, came to nothing in DFT."]}}, "log10_rate_of_the_fastest_reaction_per_site_per_second": {"r²SCAN+rVV10": [3.1, 2.3, 1.8], "rev-vdW-DF2": [2.2, 1.6, 1.2], "optB88-vdW": [4.1, 3.7, 3.1], "HSE06-D3(BJ)": [3.8, 3.0, 2.4], "spread": [1.9, 2.1, 1.9]}, "other_reactions": [{"equation": "MoCl₅ → MoCl₄* + Cl*", "no_result": "DFT followed it, but its top, its product or its rate was unsound, so its values are left out. As calculated it wasn't clearly faster than those that are given, though it might be."}]}}, "co_reactant_on_the_clean_surface": {"O-covered Ru": {"cell": "1.01 nm², 68 atoms before the gas, 3×3 k-points and 540 eV", "whole_molecule": {"held_by": "2 bonds between its H and the face's Ru", "shortest_distances_Å": {"its H to the face's Ru": 1.75}, "its_most_stretched_bond": "H–H, by 18%", "bader_charge_of_the_bound_molecule_e": -0.02, "binding_energy_eV": {"r²SCAN+rVV10": -0.7, "rev-vdW-DF2": -0.54, "optB88-vdW": -0.46, "spread": "0.24 eV (34%)"}, "vibrations": "calculated", "desorption": {"log10_prefactor_per_second_at_400_C": 14.7, "log10_rate_constant_per_second": {"r²SCAN+rVV10": [8.7, 10.0, 10.9], "rev-vdW-DF2": [10.3, 11.3, 11.9], "optB88-vdW": [11.0, 11.9, 12.4], "spread": [2.3, 1.9, 1.5]}}}, "fastest_reaction_by_r²SCAN+rVV10_at_400_C": {"equation": "H₂ → H* + H*, on the face's metal atoms", "doubts": ["Some of these results are doubtful; see the notes after them."], "sort": "scission of its H–H bond on the face's metal atoms", "lengths_at_its_top_Å": {"H–H, parting": 1.23}, "bader_charge_of_the_gas's_atoms_at_its_end_e": -0.46, "barrier_eV": {"r²SCAN+rVV10": 0.09, "rev-vdW-DF2": 0.1, "optB88-vdW": 0.14, "spread": "0.05 eV"}, "top_eV": {"r²SCAN+rVV10": -0.61, "rev-vdW-DF2": -0.44, "optB88-vdW": -0.32, "spread": "0.29 eV (48%)"}, "reaction_energy_eV": {"r²SCAN+rVV10": -0.86, "rev-vdW-DF2": -0.68, "optB88-vdW": -0.55, "spread": "0.31 eV (36%)"}, "vibrations": "calculated", "log10_prefactor_per_second_at_400_C": 12.9, "notes_on_the_results": {"doubts": ["By r²SCAN+rVV10 at 400 °C its H could return within a second, so its rate holds only if that H is carried off.", "Its reaction energy is that of a lower form of the product, to which no way was calculated."]}}, "log10_rate_of_the_fastest_reaction_per_site_per_second": {"r²SCAN+rVV10": [6.2, 6.2, 6.1], "rev-vdW-DF2": [6.2, 6.1, 6.0], "optB88-vdW": [6.2, 6.0, 5.8], "spread": [0.0, 0.2, 0.3]}, "other_reactions": [{"equation": "H₂ → H* + H*, with one H going to the face's O", "doubts": ["Some of these results are doubtful; see the notes after them."], "r²SCAN+rVV10": {"top_eV": 0.56, "reaction_energy_eV": -0.44}, "notes_on_the_results": {"doubts": ["At 400 °C its product mostly falls back.", "Its reaction energy is that of a lower form of the product, to which no way was calculated."]}}]}}, "comparison": {"about": "These are calculated steps on ideal slabs, and no forecast of whether or where a film grows, even where the methods agree. A rule that we built on such steps called 22 of 50 published cases of selective deposition rightly (44%), where always saying “no selectivity” gets 25. What follows comes from the same states as the rates above. The precursor's uptake is how often an empty site gains it for at least a second. Where the bound molecule stays that long, every collision is assumed to count, less any that a calculated saddle before that state turns back. Otherwise it's the collisions times the chance of its likeliest reaction that leaves its central atom there. It has a range where a product can fall back or carry that atom off, or where the whole molecule, if it ignored its neighbours, would fill most sites but leaves within a second, as the further step that uses that state up takes a second or no time. Where r²SCAN+rVV10 has a by-product leave within that second, its calculated exit is the further step, and gives no range.", "log10_of_the_precursor's_uptake_on_O-covered Ru_over_that_on_SiO₂": {"r²SCAN+rVV10": [1.0, 1.8, 2.2], "rev-vdW-DF2": [2.0, 2.5, 2.8], "optB88-vdW": [0.0, 0.4, 1.0], "spread": [2.0, 2.1, 1.8]}, "at_400_C": "By r²SCAN+rVV10, on O-covered Ru the precursor binds by 4.3 eV and stays, and is assumed to be taken up at every collision, which is an upper limit, as any barrier on its way in is left out. On SiO₂ the precursor is taken up by reacting (O–H* + MoCl₅ → O–MoCl₄* + HCl), at about 10^2 s⁻¹. On SiO₂ that reaction may have an easier way than the one that is given, so the rate may be too low. Its calculated uptake is at least tenfold faster on O-covered Ru by r²SCAN+rVV10 and rev-vdW-DF2, but within tenfold on the two by optB88-vdW. It's over 1 s⁻¹ on both by all 3 methods."}, "run_times": {"about": "Measured hours of all the calculations that this pair draws on, most of which other records share. A card is a GPU.", "programs": ["dft", "dft", "PET-MAD-S 1.6.0", "simple-dftd3 1.7"], "r²SCAN+rVV10": {"core_hours": 1193.91}, "rev-vdW-DF2": {"core_hours": 50.85}, "optB88-vdW": {"core_hours": 27.3}, "HSE06-D3(BJ)": {"core_hours": 6.76, "card_hours": 0.06}, "ωB97M-V": {"core_hours": 2.57}, "searches, and other runs": {"core_hours": 86.71, "card_hours": 0.06}}}